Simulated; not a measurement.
{"title": "Dissociative adsorption, on bare Co(0001): SiH₄ dissociates at its bond to H", "sort": "dissociative adsorption", "process": "Steps of this sort occur in chemical vapour and atomic layer deposition. These molecules and this surface are one of many combinations that were calculated for comparison, and need not be a working process.", "equation": "SiH₄ → SiH₃* + H*", "notation": "A star marks what is bound to the surface.", "surface": "bare Co(0001)", "molecules": ["SiH₄, silane"], "series": [{"series": "on several surfaces: SiH₄ dissociates at its bond to H", "what_changes": "the surface", "here": "bare Co(0001)"}, {"series": "on bare Co(0001): MH₄ dissociates at its bond to H", "what_changes": "the central atom M", "here": "Si"}, {"series": "on bare Co(0001): SiL₄ dissociates at its bond to L", "what_changes": "the ligand L", "here": "H"}, {"series": "on bare Co(0001): a precursor of Si dissociates at its bond to H", "what_changes": "the rest of the precursor", "here": "SiH₄"}, {"series": "on bare Co(0001): SiH₄ loses one H after another, the first as it arrives from the gas", "what_changes": "the number of ligands already lost", "here": 0}], "method": {"slab": "The slab was cut from the bulk crystal, with 4 atomic layers. The lowest 2 are held at the bulk's places. The cell has r²SCAN+rVV10's own lattice constants. For this record DFT relaxed all but the 32 held atoms of the slab's 64 (Co₆₄), in a periodic cell of 9.85 by 9.85 Å at 120° (0.84 nm²) that is 25 Å high.", "dft": "Plane-wave PAW DFT in our DFT code, with a cutoff of 510 eV (around which the plane waves fade out), a 3×3 mesh of k-points shifted from Γ by 0.5 and 0.5 of a step, Gaussian smearing of 0.2 eV and a dipole correction. Each gas is one molecule in a box, at the same cutoff. Structures were converged on r²SCAN+rVV10's own forces, to 0.03 eV/Å unless a doubt says otherwise, by our optimiser, in which a learned potential only chooses the next point. Each energy is then a single point with a search for lower electronic states, magnetic ones included. That search keeps the metal's magnetic order.", "search": "Paths were searched with the potential PET-OMat (PET-OMat-S 1.0, learned from PBE with spin), with D3(BJ) added. From 6 choices of reacting atoms it relaxed 223 poses with the bonds half made, tried to climb from 32 of them to saddles, and drove the bonds from 20 other starts, and found 25 paths, repeats included. The choices were of these sorts: over one Co atom; with the molecule's Si brought to a Co atom bonded to nine Co, and its H to a Co atom bonded to nine Co; with only the ligand brought to a Co atom bonded to nine Co. A second learned potential made 154 further searches for saddles and relaxed 200 poses of the adsorbed gas. One of the lowest paths was then tried in DFT. A lower path, or another reaction altogether, may exist. Any barrier between the gas and the path's start wasn't searched for in DFT.", "zero_point_terms": "They are harmonic, from the vibrations of 7 atoms at and around the reacting bonds, with all the others held. Each is for r²SCAN+rVV10's own states, and needn't suit a method whose value is between others."}, "known_errors": ["This sort of step missed our check against measurements. Against 10 barriers from the gas to the dissociation of H₂, CH₄ and NH₃ on elemental metals, derived from experiments, r²SCAN+rVV10 was off by 0.34 eV on average (55% of their mean size), and too low in 9. Of 24 differences over 0.3 eV between those cases, r²SCAN+rVV10 had the right sign in 24, and was off by 0.26 eV (35%) on average. Most of the references are for a rigid face, where ours relaxes. That of H₂ on Ru is on the way in from the gas, where ours is a later saddle. No precursor was checked.", "In 97 random steps of this kind, searched with one potential, a second search with twice the tries found a path more than 0.1 eV lower, or one with no barrier, in 16, where barriers averaged 0.9 eV. Three slower ones hadn't ended, and neither search can find a mechanism that wasn't among its routes.", "On our structures, mostly of non-metals, VASP's single points repeated 133 of r²SCAN+rVV10's barriers to 0.008 eV on average (1% of their mean size), and 159 reaction energies to 0.012 eV (1%). A finer k-mesh moved such values by under 0.01 eV on average (under 1%), and by 0.17 eV at most.", "Energies are electronic ones, extrapolated to no smearing, with no zero-point, thermal or entropy terms and no spin–orbit coupling. They hold for this slab and coverage, and the slab's size wasn't varied for this case."], "reacting_bonds": {"site_and_mechanism": "with the molecule's Si brought to a Co atom bonded to nine Co, and its H to a Co atom bonded to nine Co", "bonds_to_break": ["Si65–H66"], "pairs_that_the_search_drew_together": ["Si65–Co52", "H66–Co64"]}, "outcome": "No barrier was found along this path. DFT followed it downhill to the reacted state. It starts 0.18 eV below the reactants apart, with the gas's nearest atom 3.2 Å from one of the surface's. The gas can also stay whole, as the adsorbed complex, and the barrier from that is unknown.", "values": [{"quantity": "barrier from the path's start to its end", "definition": "No saddle was found, in r²SCAN+rVV10. The other methods didn't test that.", "eV": {"r²SCAN+rVV10": 0.0}}, {"quantity": "adsorption energy", "definition": "The energy of the adsorbed complex less that of the reactants apart. It's negative where the gas binds, before it reacts. Only places near the reacting sites were searched.", "eV": {"r²SCAN+rVV10": -2.01, "rev-vdW-DF2": -1.84, "RPBE": -1.03}, "zero_point_term_to_add_eV": {"r²SCAN+rVV10": -0.05}}, {"quantity": "reaction energy", "definition": "The energy of the path's end less that of the reactants apart. It's negative where the step releases energy. The product is the minimum in which this path ends, and may not be the lowest.", "eV": {"r²SCAN+rVV10": -2.21, "rev-vdW-DF2": -2.04, "RPBE": -1.19}, "zero_point_term_to_add_eV": {"r²SCAN+rVV10": -0.03}}, {"quantity": "reaction energy to the lowest product found", "definition": "The same equation's energy, to the lowest product of a separate search over sites and conformers, which a learned potential proposed and DFT relaxed. No path to that product was calculated. This case's series take this value. Its route or site, before it relaxed: with only the ligand brought to a Co atom bonded to nine Co. In it Si65 is bonded to H69, H66, H68, Co52, Co63 and Co64; H67 is bonded to Co52, Co56 and Co53.", "eV": {"r²SCAN+rVV10": -2.32, "rev-vdW-DF2": -2.09, "RPBE": -1.26}}], "states": {"about": "All of these are r²SCAN+rVV10's, unless a key names another method. An atom's number is its place in the cell, and a bonded neighbour is any atom within about 1.3 times the sum of the covalent radii, which at a saddle can be a mere contact. Energies count from the surface before the step, with any arriving gas far away. Stiff vibrations are the harmonic ones above 1300 cm⁻¹, of the atoms around the reacting bonds alone. Atoms' moments are Hirshfeld's. Where a molecule has no bound empty level, its LUMO is a state of its box. A d band's centre is taken from 10 eV below the Fermi level to 5 eV above. The dipole is the whole cell's, and is positive where its positive end is on top.", "in_order": [{"state": "the surface before the step", "is": "a minimum", "bonded_neighbours_Å": {"Co52": "9 Co at 2.39 to 2.46", "Co64": "9 Co at 2.39 to 2.46"}, "bader_charges_e": {"Co52": -0.02, "Co64": -0.02}, "moments_muB": {"cell": 114.57, "Co52": 1.8, "Co64": 1.8}, "work_function_eV": 5.11, "d_band_centres_from_the_fermi_level_eV": {"Co52": -1.72, "Co64": -1.72}, "cell's_moment_by_method_muB": {"r²SCAN+rVV10": 114.6, "rev-vdW-DF2": 106.6, "RPBE": 107.5}, "dipole_e_Å": 0.02}, {"state": "the arriving gas", "is": "a molecule of SiH₄", "lengths_Å": {"Si65–H66": 1.48}, "stiff_vibrations_per_cm": [2237, 2242, 2242, 2244], "bonded_neighbours_Å": {"Si65": "H66 1.48, H68 1.48, H67 1.48, H69 1.48", "H66": "Si65 1.48"}, "bader_charges_e": {"Si65": 2.77, "H66": -0.69}, "homo_lumo_gap_eV": {"r²SCAN+rVV10": 8.81}}, {"state": "the adsorbed complex", "is": "a minimum off the path, the lowest that was found with the gas whole, which may lie at another site", "energy_eV": -2.01, "lengths_Å": {"Si65–H66": 1.72, "Si65–Co52": 2.24, "Si65–Co63": 2.25}, "stiff_vibrations_per_cm": [1591, 1595, 1626, 2225], "bonded_neighbours_Å": {"Co52": "H67 1.59, Si65 2.24, 9 Co at 2.42 to 2.57", "Co63": "H68 1.60, Si65 2.25, 9 Co at 2.43 to 2.57", "Si65": "H69 1.48, H66 1.72, H68 1.72, H67 1.74, Co52 2.24, Co63 2.25, Co64 2.26", "H66": "Co64 1.60, Si65 1.72"}, "bader_charges_e": {"Co52": -0.1, "Co63": -0.08, "Si65": 2.01, "H66": -0.51, "sum over the atoms from the gas": -0.13}, "moments_muB": {"cell": 114.1, "Co52": 1.36, "Co63": 1.39, "Si65": -0.05, "H66": -0.02}, "work_function_eV": 4.59, "dipole_e_Å": 0.26, "other_bonds_since_the_reactants": "Co52–H67, Co63–Si65, Co63–H68 and Co64–Si65 formed"}, {"state": "the path's start", "is": "no minimum, but the point from which DFT's free relaxation began, as the potential's search placed it", "energy_eV": -0.18, "lengths_Å": {"Si65–H66": 1.49, "Si65–Co52": 4.15, "H66–Co64": 3.21}}, {"state": "the path's end", "is": "a minimum", "energy_eV": -2.21, "lengths_Å": {"Si65–H66": 2.62, "Si65–Co52": 2.25, "H66–Co64": 1.83}, "stiff_vibrations_per_cm": [1494, 1527, 2219], "bonded_neighbours_Å": {"Co52": "H66 1.68, Si65 2.25, 9 Co at 2.43 to 2.60", "Co64": "H66 1.83, 9 Co at 2.40 to 2.50", "Si65": "H69 1.48, H68 1.66, H67 1.69, Co51 2.23, Co52 2.25, Co63 2.30", "H66": "Co52 1.68, Co49 1.74, Co64 1.83"}, "bader_charges_e": {"Co52": -0.1, "Co64": 0.11, "Si65": 1.77, "H66": -0.34, "sum over the atoms from the gas": -0.33}, "moments_muB": {"cell": 114.12, "Co52": 1.4, "Co64": 1.83, "Si65": -0.05, "H66": -0.01}, "work_function_eV": 4.67, "dipole_e_Å": 0.23, "other_bonds_since_the_reactants": "Co49–H66, Co51–Si65, Co51–H67, Co52–H66, Co63–Si65 and Co63–H68 formed"}]}, "structures": {"about": "Positions in Å of the reacting groups and the atoms that hold them, with the vacuum along +z. The slab is periodic in its plane, so two bonded atoms may be printed a cell apart. The minima and saddles are r²SCAN+rVV10's.", "the path's start": "Co49 -3.70 9.25 11.99; Co51 -1.23 4.98 11.99; Co52 -2.47 7.11 11.99; Co63 -3.70 4.97 11.99; Co64 -4.93 7.11 11.99; Si65 -2.98 6.79 16.10; H66 -3.75 7.36 14.96; H67 -1.74 6.16 15.58; H68 -3.80 5.78 16.80; H69 -2.62 7.88 17.04", "the path's end": "Co49 -3.70 9.27 12.00; Co51 -1.15 4.93 12.07; Co52 -2.47 7.17 12.07; Co63 -3.75 4.93 12.10; Co64 -4.93 7.13 12.01; Si65 -2.37 5.70 13.77; H66 -3.63 7.88 13.05; H67 -1.11 4.58 13.66; H68 -3.74 4.76 13.74; H69 -2.32 5.99 15.22"}, "run_times": ["search for the step's paths with the learned potential PET-OMat and D3(BJ) (69 atoms): 540 s on 16 vCPUs (Intel Xeon).", "first guesses at the step's saddles with the learned potential PET-OMat and D3(BJ) (69 atoms): 196 s on 16 vCPUs (AMD EPYC).", "searches for saddles and their ends with a learned potential, and not DFT, 3 runs (69 atoms): 13 to 24 s each on one shared H100.", "turning groups about their bonds, with no energies: 3 s on 4 vCPUs (Intel Xeon).", "relaxations with a learned potential, and not DFT, 2 runs (69 atoms): 28 to 29 s each on one shared H100.", "checks of the proposed structures with the learned potential PET-OMat and D3(BJ), 2 runs (69 atoms): 15 to 33 s each on 8 vCPUs (Intel Xeon).", "r²SCAN+rVV10 relaxation in our DFT code, with the learned potential PET-OMat choosing the steps, 7 runs (64 to 69 atoms): 420 to 868 s each on 16 vCPUs (AMD EPYC, Intel Xeon).", "r²SCAN+rVV10 single point in our DFT code, with a search for lower electronic states, 9 runs (64 to 69 atoms): 285 to 705 s each on 16 vCPUs (AMD EPYC, Intel Xeon).", "r²SCAN+rVV10 relaxation of a molecule in our DFT code, with the learned potential PET-MAD choosing the steps (5 atoms): 16 s on 8 vCPUs (AMD EPYC).", "r²SCAN+rVV10 single point of a molecule in our DFT code, with a search for lower electronic states (5 atoms): 19 s on 8 vCPUs (AMD EPYC).", "r²SCAN+rVV10 search for saddles and their ends in our DFT code, with the learned potential PET-OMat choosing the steps (69 atoms): 2,249 s on 16 vCPUs (Intel Xeon).", "search for the lowest product with the learned potential PET-OMat and D3(BJ) (69 atoms): 192 s on 16 vCPUs (AMD EPYC).", "rev-vdW-DF2 single point in our DFT code, with a search for lower electronic states, 2 runs (64 to 69 atoms): 199 to 253 s each on 16 vCPUs (AMD EPYC, AMD EPYC 9755).", "RPBE single point in our DFT code, with a search for lower electronic states, 2 runs (64 to 69 atoms): 174 to 207 s each on 16 vCPUs (AMD EPYC).", "rev-vdW-DF2 single point of a molecule in our DFT code, with a search for lower electronic states (5 atoms): 16 s on 8 vCPUs (AMD EPYC).", "RPBE single point of a molecule in our DFT code, with a search for lower electronic states (5 atoms): 9 s on 8 vCPUs (AMD EPYC).", "rev-vdW-DF2 single points on 2 structures in our DFT code, with a search for lower electronic states (69 atoms): 341 s on 16 vCPUs (AMD EPYC).", "RPBE single points on 2 structures in our DFT code, with a search for lower electronic states (69 atoms): 337 s on 16 vCPUs (AMD EPYC).", "r²SCAN+rVV10 force constants by finite differences in our DFT code, 3 runs (64 to 69 atoms): 842 to 2,429 s each on 16 vCPUs (AMD EPYC, Intel Xeon 6975P-C).", "r²SCAN+rVV10 force constants by finite differences in our DFT code (5 atoms): 67 s on 8 vCPUs (AMD EPYC)."]}